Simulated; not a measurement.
{"formula": "K3Sr2TaO6", "space_group": "C2/m", "property": "spin–orbit splittings at the band edges", "method": {"name": "r²SCAN with spin–orbit coupling", "program": "dft", "known_error": "In our tests on 11 semiconductors with no atom heavier than tellurium, r²SCAN's split-off energies were typically 5% under the measured ones (in Carrier and Wei, arXiv:cond-mat/0403409), while its gaps are usually too narrow, and its spin splittings have had only one test against measurement (Sakano et al., arXiv:1205.3005)."}, "notes": ["The bands, and so the gap, were made self-consistent with spin–orbit coupling, with no atom moved.", "The crystal has an inversion, which with time reversal keeps every level twofold, so no band's spins are split.", "Coordinates of k are in the reciprocal axes of the conventional cell.", "The remaining notes are on the crystal's structure and ground state.", "In a wide-gap oxide of Ti, V, Nb, Ta, Mo or W, the gap in r²SCAN is typically 0 to 15% below the measured edge of absorption, by our tests."], "values": {"r²SCAN_gap_without_the_coupling_eV": 4.2, "r²SCAN_gap_with_the_coupling_eV": 4.2, "valence_top_at": "near k = (0.41, 0.49, 0.29)", "conduction_bottom_at": "Γ", "valence_spin_splitting_meV": 0, "valence_spin_splitting_coefficient_α_eV_Å": 0, "conduction_spin_splitting_meV": 0, "conduction_spin_splitting_coefficient_α_eV_Å": 0}, "structure": {"cell": {"a": 6.094, "b": 10.555, "c": 6.437, "beta": 108.54}, "sites": [["K", "2a", 0, 0, 0], ["K", "4g", 0, 0.3364, 0], ["Sr", "4h", 0, 0.1668, 0.5], ["Ta", "2d", 0, 0.5, 0.5], ["O", "4i", 0.2868, 0, 0.6863], ["O", "8j", 0.2004, 0.3623, 0.6882]], "relaxed_in": "r²SCAN", "starting_structure": "a calculated one from the Alexandria database"}, "ground_state": {"method": "r²SCAN", "program": "dft", "energy_above_hull_meV_per_atom": 0, "magnetic_order": "none"}, "notes_on_the_results": {"notes": ["Without the coupling, neither edge is a threefold level that lies clear of the other bands, so no split-off energy is given."]}, "run_times": {"this_property": ["r²SCAN+SOC single point with band energies (12 atoms, 60 k-points, with a search for the band edges over many further k-points): 26 s on 16 vCPUs (Intel Xeon)."]}}